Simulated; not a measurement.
{"formula": "HfMnRhIr", "space_group": "F-43m", "property": "magnetic ground state among collinear orders", "method": {"name": "r²SCAN", "program": "dft", "known_error": "On metals of V to Ni other than oxides and halides in our tests, it told rightly whether a magnet has a net moment or is an antiferromagnet in 82 of 96, made strong magnets' net moments 14% too large on average, and gave moments to 13 of 22 that have no magnetic order. Its competing phases and elements may have used any of our builds. Put on one zero, their energies agreed within 0.13 meV per atom in nine of ten, but about one magnetic run in fifty ended in another state."}, "notes": ["The moments are spins alone, and a site's is that within a sphere whose radius is about 0.4 of its atom's shortest bond.", "The values with spin–orbit coupling rest on a further run, with no atom moved and the spins started along c. All the others leave it out.", "The polarisation is averaged over about 0.1 eV.", "Moments that are too large can reverse the polarisation's sign, as they do in iron.", "In our tests r²SCAN made most magnetic metals' net moments too large, a few by over half. A weak moment can be several times too large, and even a large one may not be real."], "caution": "Some of these results are doubtful; see the notes after them.", "values": {"magnetic_order": "ferromagnetic", "kind_of_order_is_decided_in_this_method": true, "net_moment_μB_per_formula_unit": 5.0, "magnetisation_T": 0.92, "site_moments_μB": {"Mn": 4.09, "Rh": 0.55, "Ir": 0.4}, "spin_polarisation_at_fermi_level_percent": 59, "with_spin_orbit": {"sizes_of_spin_moments_μB": {"Mn": 4.08, "Rh": 0.55, "Ir": 0.38}, "net_spin_moment_μB_per_formula_unit": 4.98}, "without_it_on_the_same_k_points": {"sizes_of_spin_moments_μB": {"Mn": 4.09, "Rh": 0.55, "Ir": 0.4}, "net_spin_moment_μB_per_formula_unit": 5.0}, "list_of_orders": [{"order": "parallel spins", "energy_meV_per_magnetic_atom": 0}, {"order": "spins opposed in 1/4 of the Mn–Mn pairs at 4.47 Å and half at 6.32 Å", "energy_meV_per_magnetic_atom": 59}, {"order": "spins opposed in 2/3 of the Mn–Mn pairs at 4.47 Å and none at 6.32 Å", "energy_meV_per_magnetic_atom": 82}, {"order": "spins opposed in 2/3 of the Mn–Mn pairs at 4.47 Å and 1/3 at 6.32 Å", "energy_meV_per_magnetic_atom": 84}]}, "structure": {"cell": {"a": 6.32}, "sites": [["Hf", "4a", 0, 0, 0], ["Mn", "4b", 0.5, 0.5, 0.5], ["Rh", "4c", 0.25, 0.25, 0.25], ["Ir", "4d", 0.75, 0.75, 0.75]], "relaxed_in": "r²SCAN", "starting_structure": "a calculated one from the Alexandria database"}, "ground_state": {"method": "r²SCAN", "program": "dft", "energy_above_hull_meV_per_atom": 0}, "notes_on_the_results": {"notes": ["By their coarse meshes of k-points, the list's energies can be several meV off.", "This is the lowest state found from six collinear starts. The list's distances and energies, per Mn, are from rougher runs with fewer k-points, on the structure relaxed from parallel spins. With the two compared states relaxed and with the full k-points, the best other state of short period (spins opposed in 2/3 of the pairs at 4.47 Å and none at 6.32 Å) lies 80 meV per Mn higher. An order that turns over less often, as with two layers up and two down, or unevenly, as with one spin in four, lies closer to parallel spins, at +59 meV per Mn in the rougher runs, but isn't counted as the best other state. The list leaves out further states, from +87 up."]}}